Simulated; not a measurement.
{"formula": "Cs2RbHg2F7", "space_group": "I4/mmm", "property": "Bader charges", "method": {"name": "r²SCAN, with Bader's analysis of the density", "program": "our DFT code", "known_error": "In our tests on over 100 crystals, our DFT code's and VASP's mean charges of an element differed by 0.01 e in the median, and by about 0.3 e at most, in perchlorates, where our DFT code's match a calculation with all the electrons."}, "notes": ["Sites are numbered by element in the order of the structure's list, and are given only where an element's atoms differ by 0.05 e or more.", "A Bader charge is not an oxidation state: in a salt it's usually smaller, and in an alloy it also counts how the atoms share the space.", "Our own script averages the atoms' charges, and gives any maximum of the density on a bond between two like atoms of a non-metal or metalloid to those atoms.", "The values leave out spin–orbit coupling.", "The remaining notes are on the crystal's structure and ground state.", "The gap of a halide in r²SCAN is typically 25 to 35% too narrow, by our tests.", "With spin–orbit coupling a gap in r²SCAN is usually too narrow, so it needn't be nearer the real one than the gap without."], "structure": {"cell": {"a": 4.594, "c": 23.45}, "sites": [["Cs", "4e", 0, 0, 0.1822], ["Rb", "2a", 0, 0, 0], ["Hg", "4e", 0, 0, 0.4037], ["F", "2b", 0, 0, 0.5], ["F", "4e", 0, 0, 0.3076], ["F", "8g", 0, 0.5, 0.0914]], "relaxed_in": "r²SCAN", "starting_structure": "a calculated one from the Alexandria database"}, "values": {"mean_charges_e": {"Cs": 0.91, "Rb": 0.92, "Hg": 1.3, "F": -0.76}, "charges_of_unlike_sites_e": {"F1": -0.74, "F2": -0.79, "F3": -0.76}, "mean_basin_volumes_Å3": {"Cs": 35.6, "Rb": 26.7, "Hg": 17.4, "F": 16.1}}, "ground_state": {"method": "r²SCAN", "program": "our DFT code", "energy_above_hull_meV_per_atom": 7, "magnetic_order": "none"}, "run_times": {"this_property": ["Our DFT code, r²SCAN single point with Bader charges (12 atoms, 144 k-points): 25 s on 4 vCPUs (Intel Xeon)."]}}